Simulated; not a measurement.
{"formula": "BiCuOTe", "space_group": "P4/nmm", "property": "infrared spectrum", "method": {"name": "r²SCAN, from the harmonic vibrations at Γ and the Born charges", "program": "dft", "known_error": "In our tests of r²SCAN on 200 measured infrared and Raman lines of 41 crystals, half of the frequencies were within 1.6% and nine in ten within 7%, soft ones worst, but no intensity was compared with a measurement."}, "notes": ["By symmetry, the optical modes are 2A1g + 2B1g + 4Eg, seen in Raman spectra alone; and 3A2u + 3Eu, seen in infrared spectra alone.", "Only a few kinds of bond are examined in naming a mode's motion, so it may also stretch others.", "The lines are at their harmonic, transverse frequencies. Stability away from Γ wasn't calculated. Intensities are areas, averaged over directions and for a mole of the formula as it's written. A relative one has the largest as 100, and is null where symmetry forbids the line. Brackets give the direction of the field that is absorbed. Only the main shares of the kinetic energy are given.", "The remaining notes are on the crystal's structure and ground state.", "r²SCAN puts Cu's and Ag's filled d levels too high, so such a compound's gap is typically 0.6 to 1.1 eV too narrow, and can close."], "caution": "Some of these results are doubtful; see the notes after them.", "structure": {"origin_choice": 2, "cell": {"a": 4.026, "c": 9.644}, "sites": [["Bi", "2c", 0.25, 0.25, 0.3741], ["Cu", "2a", 0.75, 0.25, 0], ["O", "2b", 0.75, 0.25, 0.5], ["Te", "2c", 0.25, 0.25, 0.8219]], "relaxed_in": "r²SCAN", "starting_structure": "a calculated one from the Materials Project"}, "values": {"infrared_active_lines": 6, "strongest_line_cm-1": null}, "ground_state": {"method": "r²SCAN", "program": "dft", "energy_above_hull_meV_per_atom": 24, "magnetic_order": "none"}, "notes_on_the_results": {"notes": ["In r²SCAN the gap is only 0.06 eV, under our limit of 0.1 eV, below which the response to a field may not be converged. So the spectrum's numbers are only as calculated, and none but the number of lines counts as a value.", "The Born charges, as means over directions and each element's atoms, are 6.80 for Bi, 1.24 for Cu, −4.81 for O and −3.24 for Te.", "The highest longitudinal wave lies at 454 cm⁻¹.", "Spin–orbit coupling closes the gap in r²SCAN, so these values, which leave it out, may be far off."]}, "run_times": {"this_property": ["r²SCAN DFPT Γ-point phonons, permittivity and Born charges with their ground state (8 atoms, 256 k-points, 2,527-point k-mesh for the density and further k-points of its own for the field's response): 75 s on 16 vCPUs (AMD EPYC).", "r²SCAN DFPT Γ-point phonons with their ground state (8 atoms, 968 k-points): 93 s on 16 vCPUs (AMD EPYC).", "Together these used 45 vCPU-minutes."]}}